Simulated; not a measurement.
{"formula": "Ba3Mn2PtO9", "space_group": "R-3m", "property": "surface energy and band edges", "of": {"face": "(1 0 -1 4)", "termination": "half a plane of Mn2O2, with 2 O at 0.32 Å beneath it as cut"}, "method": {"name": "r²SCAN+U (U = 1.7 eV on Mn) on a slab, with HSE06 for the band edges that are marked so", "program": "dft", "known_error": "Magnets with a gap are untested, and on ten faces of other crystals ionisation energies were on average 0.8 eV too low in r²SCAN and 0.4 eV off in HSE06, and up to 1.7 and 1.1 too low. No slab in those tests had a U."}, "notes": ["The slab was started in the crystal's magnetic order, and no other was tried at the face.", "The band edges are the crystal's own, and leave out the face's states in the gap.", "The moments are sizes, for each element's outermost atoms, however deep those lie. Each is within a sphere whose radius is about 0.4 of its atom's shortest bond, so a change in that bond at the face changes the value by that alone.", "The cut leaves half of one plane on each side, and a face that ends in a whole plane can have very different values.", "The cut breaks 25.3 Ba–O (2.83 to 3.17 Å) and 7.2 Mn–O (1.92 Å) bonds per nm², for the two new faces together.", "With a U, the d or f electrons at a face may have several states, and no other was sought.", "The slab is bare and stoichiometric. A learned potential (PET-OMat) chose its cut and starting positions, from which r²SCAN+U relaxed it, with its middle held. A reconstruction may have been missed.", "The remaining notes are on the crystal's structure and ground state.", "In our tests on oxides, the gap in r²SCAN with a U missed measured ones by 0.5 eV on average, and was about as often too wide as too narrow.", "With spin–orbit coupling a gap in r²SCAN+U is usually too narrow, so it needn't be nearer the real one than the gap without.", "r²SCAN+U can choose the wrong magnetic order, or give one to a crystal that really has none."], "caution": "Some of these results are doubtful; see the notes after them.", "values": {"surface_energy_J_per_m2": 1.08, "ionisation_energy_eV": 5.77, "electron_affinity_eV": 3.89, "ionisation_energy_hse06_eV": 6.58, "electron_affinity_hse06_eV": 3.46, "gap_at_face_eV": 1.46, "filled_surface_states_above_valence_top_eV": 0.23, "empty_surface_states_below_conduction_bottom_eV": 0.18, "tensile_surface_stress_averaged_over_directions_N_per_m": 1.0, "outer_atoms_move_out_from_slab_middle_A": {"Mn": 0.05, "O": 0.43}, "moment_within_spheres_of_topmost_atoms_μB": {"Mn": 2.37}, "their_moment_within_spheres_in_the_crystal_μB": {"Mn": 2.6}}, "structure": {"cell": {"a": 5.663, "c": 21.804}, "sites": [["Ba", "3a", 0, 0, 0], ["Ba", "6c", 0, 0, 0.2228], ["Mn", "6c", 0, 0, 0.3793], ["Pt", "3b", 0, 0, 0.5], ["O", "9e", 0.5, 0, 0], ["O", "18h", 0.1495, 0.8505, 0.5633]], "relaxed_in": "r²SCAN+U (U = 1.7 eV on Mn)", "starting_structure": "a guess, made by putting other elements into another crystal's structure, and relaxing or resizing it with learned potentials", "slab": {"atoms": 75, "thickness_A": 18.2, "surface_cell": {"a": 5.66, "b": 9.78, "gamma": 90.0}}}, "ground_state": {"method": "r²SCAN+U", "program": "dft", "energy_above_hull_meV_per_atom": 7, "magnetic_order": "antiferromagnetic"}, "notes_on_the_results": {"notes": ["Relaxing moves O atoms by up to 1.5 Å, so the values are of a face that has rearranged, and may no longer end as it was cut.", "The surface stress isn't converged with thickness: a thinner slab gives 0.7 N/m.", "The values leave out spin–orbit coupling, which takes the crystal's gap from 1.88 to 1.76 eV, and can move both band edges."]}, "run_times": {"this_property": ["The learned potential PET-OMat, first guess at the structure, which DFT may not use (15 atoms): 13 s on 4 vCPUs (AMD EPYC).", "The learned potential PET-OMat, screening and relaxations of candidate slabs, 4 runs: from 1.7 min (at most 200 atoms, 1 face) to 5.6 min (at most 96 atoms, 12 faces) on 16 vCPUs (AMD EPYC), summing to 11 min.", "r²SCAN+U single point, 14 runs (spin-polarised): from 32 s (30 atoms, 48 k-points) to 8.3 min (150 atoms, 8 k-points, cell with vacuum) on 16 vCPUs, summing to 27 min.", "r²SCAN+U single point, 3 runs (15 atoms, spin-polarised): from 37 s (72 k-points) to 1.7 min (96 k-points) on 4 vCPUs, summing to 3.0 min.", "r²SCAN+U relaxation in a fixed cell, 8 runs (spin-polarised, cell with vacuum): from 41 s (45 atoms, 9 k-points, 7 steps) to 5.5 min (150 atoms, 6 k-points, 6 steps) on 16 vCPUs, summing to 22 min.", "r²SCAN+U single point with band energies, 4 runs (spin-polarised, cell with vacuum): from 3.3 min (75 atoms, 16 k-points, bands at 26 k-points) to 11 min (150 atoms, 8 k-points, bands at 18 k-points) on 16 vCPUs, summing to 29 min.", "r²SCAN+U single point with band energies (15 atoms, 49 k-points, bands at 1 k-point, spin-polarised): 29 s on 4 vCPUs (Intel Xeon).", "HSE06 single point with band energies (15 atoms, 49 k-points, bands at 4 k-points, spin-polarised): 57 s on 16 vCPUs (AMD EPYC).", "HSE06 single point, 4 runs (spin-polarised, cell with vacuum): from 4.2 min (45 atoms, 6 k-points) to 13 min (90 atoms, 3 k-points) on 16 vCPUs (Intel Xeon), summing to 27 min.", "Together these used 32 vCPU-hours.", "These runs were for 4 cuts of its faces together."]}}